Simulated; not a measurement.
{"formula": "Mn3Sn", "space_group": "P6_3/mmc", "property": "a calculation that gave no result", "of": {"calculation": "a search for hops corrected by DFT", "settings": {"ion": "Mn", "by": "interstitial", "directions": 1}}, "method": {"name": "a search for hops corrected by DFT, for the crystal as relaxed in r²SCAN", "program": "UPET 0.3.1, and the DFT code"}, "notes": ["The remaining notes are on the crystal's structure and ground state.", "A real form can lie above another if it is made at high pressure or temperature. DFT can also misrank two forms, as r²SCAN puts rutile above anatase, and hcp Co above bcc.", "r²SCAN can give a metal moments that are too large, or that the real one lacks, and can choose the wrong order.", "r²SCAN's large moments on Mn made several metals' volumes over 5% too large in our tests."], "caution": "The crystal's structure or ground state is in some doubt; see the notes after the results.", "structure": {"cell": {"a": 5.743, "c": 4.621}, "sites": [["Mn", "6h", 0.8381, 0.6762, 0.25], ["Sn", "2c", "1/3", "2/3", 0.25]], "relaxed_in": "r²SCAN", "starting_structure": "a measured one from the Crystallography Open Database"}, "ground_state": {"method": "r²SCAN", "program": "dft", "energy_above_hull_meV_per_atom": 17, "magnetic_order": "antiferromagnetic"}, "notes_on_the_results": {"notes": ["No barrier is given for interstitial Mn, since a calculation of the supercell couldn't be completed. The search ran in the learned potential PET-OMat, in a supercell of 64 atoms that repeats every 9.2 Å, with the crystal's lattice held. The interstitial is neutral, since the crystal is a metal. As the potential relaxes it in this supercell, without DFT, the interstitial can rest in several forms. Form A is at (0.00, 0.00, 0.25), with 3 Mn at 2.10 Å. Form B, which is 0.32 eV higher, is a pair of Mn atoms 2.02 Å apart that share one Mn site. Form C, which is 0.33 eV higher, is at (0.02, 0.17, 0.09), with 3 Mn at 2.02 to 2.23 Å, 2 more Mn at 2.48 to 2.53 Å and 2 Sn at 2.66 to 3.01 Å. In r²SCAN, form A is the lowest, and form C is 0.26 eV higher and form B is 0.68 eV higher. Energies are counted from the interstitial's lowest form, and the potential's values, in the same supercell, are in brackets. Those, and the lengths of the hops, come from structures that the potential relaxed and DFT didn't. The interstitial's hop calculated in r²SCAN is one from form C to form B, of 0.86 Å, with its saddle at 0.61 eV (0.35). DFT's steps broke off before they had settled the form that is 0.68 eV higher, the form that is 0.26 eV higher and the saddle at 0.61 eV, so each of those energies is only the last step's, and is no result. For the form that is 0.68 eV higher and the saddle at 0.61 eV, DFT's energy is that of a structure which the potential relaxed and DFT didn't. The potential's own energies, on structures that it relaxed and DFT didn't, give 0.41 eV in this supercell. DFT has no energy for the saddle that limits the path, and each figure that it has comes from a run that broke down, so it is no result. For such a defect a potential can be much farther from DFT than for a simple ion in a salt. In the supercell the potential has 0.41 eV for the saddle that limits its own easiest path, and on the same structures, with no atom moved, a second potential, MACE-MPA-0, has 0.46 eV.", "The remaining notes are on the crystal's structure and ground state.", "The crystal lies 17 meV per atom above another structure of this formula, one built by analogy with a form of Ni₃Sn, in space group Pm-3m.", "A non-collinear magnetic order, of which none was calculated, is likely to be lower.", "In its magnetic order, a distortion strains the crystal by up to 0.4% and shifts atoms by up to 0.04 Å, which is averaged out in the structure that is given."]}, "run_times": {"this_calculation": ["The learned potential PET-OMat, relaxations and nudged elastic bands for an interstitial's hops (65 atoms, at least 13 paths, minima and saddles relaxed again with 193 atoms): 17 min on 16 vCPUs (Intel Xeon).", "The learned potential PET-OMat, finite-difference Hessian to precondition DFT's steps, 5 runs (65 atoms): 25 to 30 s each on 4 vCPUs (Intel Xeon), summing to 2.2 min.", "r²SCAN single point, 3 runs (65 atoms, 80 k-points, spin-polarised): 19 to 39 min each on 16 vCPUs (AMD EPYC), summing to 94 min.", "r²SCAN single point, 4 runs (65 atoms, 80 k-points, spin-polarised): 71 min to 2.6 h each on 32 vCPUs, summing to 8.1 h.", "r²SCAN single point, with its SCF unconverged, 8 runs (65 atoms, 80 k-points, spin-polarised): 91 min to 4.2 h each on 32 vCPUs, summing to 20 h.", "r²SCAN single point, out of memory, 5 runs (65 atoms, 80 k-points, spin-polarised): 3 to 6 s each on 32 vCPUs, summing to 24 s.", "r²SCAN single point, unfinished (65 atoms, 80 k-points, spin-polarised): 5.0 h on 32 vCPUs (AMD EPYC).", "Together these used 1092 vCPU-hours."]}}